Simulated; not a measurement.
{"formula": "YNbGe", "space_group": "I4/mmm", "property": "plasma frequency and Fermi velocity", "method": {"name": "r²SCAN", "program": "The DFT code and BoltzTraP2 26.3.1", "known_error": "In our tests on 28 metals, its plasma frequencies missed the measured ones by 13% in the median and were mostly too high, most of all in the magnets Fe and FeSn, at 1.7 and 2.6 times the measured."}, "notes": ["BoltzTraP2 interpolated the bands from 207 irreducible k-points. The sums over the Fermi surface are at 300 K, without spin–orbit coupling. The plasma frequency is Drude's, unscreened. All electrons are taken to have one mean free path λ, which isn't calculated. Correlations that make electrons heavier are left out.", "These are the figures of the magnetic order that is given, and can change much with that order.", "The remaining notes are on the crystal's structure and ground state.", "r²SCAN can give a metal moments that are too large, or that the real one lacks, and can choose the wrong order."], "structure": {"cell": {"a": 3.996, "c": 15.864}, "sites": [["Y", "4e", 0, 0, 0.1761], ["Nb", "4c", 0, 0.5, 0], ["Ge", "4e", 0, 0, 0.376]], "relaxed_in": "r²SCAN", "starting_structure": "a calculated one from the Alexandria database"}, "values": {"plasma_frequency_eV": 3.47, "rms_fermi_velocity_1e5_m_per_s": 4.01, "resistivity_times_mean_free_path_1e-16_ohm_m2": 17.9, "lowest_plasma_frequency_eV": 1.81, "highest_plasma_frequency_eV": 4.06, "resistivity_times_mean_free_path_along_best_axis_1e-16_ohm_m2": 13.5, "resistivity_times_mean_free_path_along_worst_axis_1e-16_ohm_m2": 50.4}, "ground_state": {"method": "r²SCAN", "program": "dft", "energy_above_hull_meV_per_atom": 31, "magnetic_order": "antiferromagnetic"}, "notes_on_the_results": {"notes": ["The plasma frequency is 4.06 eV in the ab plane and 1.81 along c, with a root mean square of 3.47. On their own k-mesh, these sums have 0.61 states per eV and atom at the Fermi level.", "The resistivity times λ is 13.5 × 10⁻¹⁶ Ω m² in the ab plane and 50.4 along c, with a harmonic mean of 17.9.", "The remaining notes are on the crystal's structure and ground state.", "The crystal lies 31 meV per atom above another structure of this formula, one from OQMD in space group P4/nmm."]}, "run_times": {"this_property": ["r²SCAN single point with band energies, 5 runs (12 atoms, 392 k-points, spin-polarised): from 17 s (bands at 40 k-points) to 2.2 min (bands at 320 k-points) on 16 vCPUs, summing to 5.0 min.", "BoltzTraP2, band interpolation and Boltzmann transport, 3 runs (12 atoms, 16 bands): from 5 s (40 irreducible k-points) to 5 s (207 irreducible k-points) on 4 vCPUs (Intel Xeon), summing to 15 s.", "Together these used 81 vCPU-minutes."]}}